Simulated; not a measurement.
{"formula": "LaYCu2O4", "space_group": "P-3m1", "property": "lattice thermal conductivity", "of": {"temperature_K": 300}, "method": {"name": "harmonic phonons by finite displacements in r²SCAN", "program": "Our DFT code for the forces and phonopy 4.13 for the interpolation, with our own scripts for the force constants and sums", "known_error": "In our tests of r²SCAN, 11 of 136 crystals with a measured structure had an imaginary mode, and in 7 crystals whose lowest mode was at 20i to 73i cm⁻¹, VASP's lay within 9 cm⁻¹ of it."}, "notes": ["The remaining notes are on the crystal's structure and ground state.", "r²SCAN binds monovalent Cu in oxides too weakly against divalent Cu and the metal, by about 0.1 eV for each Cu atom in our test against measurement. So it makes Cu₂O unstable against CuO and Cu, though the real one is stable.", "r²SCAN puts Cu's and Ag's filled d levels too high, so such a compound's gap is typically 0.8 to 1.5 eV too narrow, and can close."], "caution": "Some of these results are doubtful; see the notes after them.", "structure": {"cell": {"a": 3.696, "c": 11.311}, "sites": [["La", "1a", 0, 0, 0], ["Y", "1b", 0, 0, 0.5], ["Cu", "2d", "1/3", "2/3", 0.2571], ["O", "2d", "1/3", "2/3", 0.0979], ["O", "2d", "1/3", "2/3", 0.4162]], "relaxed_in": "r²SCAN", "starting_structure": "a calculated one from the Open Quantum Materials Database"}, "values": {"conductivity_W_per_m_K": null}, "ground_state": {"method": "r²SCAN", "program": "our DFT code", "energy_above_hull_meV_per_atom": 55, "magnetic_order": "none"}, "notes_on_the_results": {"notes": ["No conductivity was calculated, since the Boltzmann equation needs every phonon to be real.", "There are imaginary modes at 1 of the 9 wavevectors that were calculated. The lowest calculated mode is 32i cm⁻¹ at K. It has 78% of its kinetic energy on La and 14% on Cu. La moves furthest. So the crystal would distort at 0 K, unless zero-point motion prevents it. Heat can make such a structure stable, which harmonic phonons can't show."]}, "run_times": {"this_property": ["Our DFT code, r²SCAN single point, 12 runs (8 atoms): from 7 s (144 k-points) to 29 s (256 k-points) on 4 vCPUs (AMD EPYC), summing to 4.5 min.", "Our DFT code, r²SCAN single point, 57 runs: from 14 s (16 atoms, 128 k-points) to 46 s (32 atoms, 64 k-points) on 16 vCPUs (AMD EPYC), summing to 28 min.", "Our DFT code, r²SCAN DFPT permittivity and Born charges with their ground state (8 atoms, 144 k-points, further k-points of its own for the field's response): 10 s on 16 vCPUs (AMD EPYC).", "phonopy, phonon spectrum and thermal properties from given force constants (8 atoms): 3 s on 4 vCPUs (AMD EPYC).", "phonopy, phonon density of states from given force constants (8 atoms): 2 s on 4 vCPUs (AMD EPYC).", "Together these used 7.7 vCPU-hours."]}}